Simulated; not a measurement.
{"formula": "Cs2AgGdCl6", "space_group": "Fm-3m", "property": "refractive index and optical absorption", "method": {"name": "r²SCAN+rVV10 by independent particles, moved to HSE06's gap, without excitons, local fields, phonons or spin–orbit coupling", "program": "dft", "known_error": "We have no test on magnets, and in our tests on 54 other crystals with direct gaps over 1.2 eV, it missed the refractive index measured below the gap by 3% on average."}, "notes": ["In a magnet one shift for all transitions is crude, and those within an ion's own shell, which colour many such crystals, are missing. r²SCAN+rVV10 misplaces the f levels of Gd, so the transitions from or to them are unreliable.", "The onsets rest on HSE06's gap, which is too narrow in such halides, and leave out excitons, which lower a real edge and so take back part of that error. In our tests on five, that gap lay from 1.5 eV under the measured edge of absorption to 0.3 above it.", "The remaining notes are on the crystal's structure and ground state.", "The gap of a halide in r²SCAN+rVV10 is typically 25 to 35% too narrow, by our tests.", "r²SCAN+rVV10 can choose the wrong magnetic order, or give one to a crystal that really has none."], "caution": "The crystal's structure or ground state is in some doubt; see the notes after the results.", "structure": {"cell": {"a": 10.677}, "sites": [["Cs", "8c", 0.25, 0.25, 0.25], ["Ag", "4a", 0, 0, 0], ["Gd", "4b", 0.5, 0.5, 0.5], ["Cl", "24e", 0.2522, 0, 0]], "relaxed_in": "r²SCAN+rVV10", "starting_structure": "a calculated one from the Materials Project"}, "values": {"refractive_index_at_long_wavelengths": 1.7, "electronic_permittivity": 2.88, "refractive_index_at_589_nm": 1.72, "abbe_number": 52, "onset_of_direct_absorption_at_1_per_μm_eV": 5.57, "onset_above_band_gap_eV": 0.32, "onset_of_direct_absorption_at_10_per_μm_eV": 6.54, "direct_absorption_at_589_nm_per_μm": 0, "efficiency_of_an_ideal_solar_cell_0.5_μm_thick_by_direct_absorption_percent": 0.0}, "ground_state": {"method": "r²SCAN+rVV10", "program": "dft", "energy_above_hull_meV_per_atom": 0, "magnetic_order": "ferromagnetic", "kind_of_order_is_decided_in_this_method": false}, "notes_on_the_results": {"notes": ["Every transition is moved up by 2.17 eV, which makes the least direct gap 5.39 eV, as in HSE06. The band gap in HSE06 is 5.25 eV, and without phonons nothing is absorbed between the two.", "The transition across r²SCAN+rVV10's least direct gap, at L, is forbidden or nearly so: its Kane energy 2|p|²/m is under 0.01 eV. The first transition at that point whose mean Kane energy is 1 eV or more lies 2.33 eV higher.", "Up to 12 eV, the mean ε₂, smoothed by 0.1 eV, has 5 peaks, of which the lowest in energy and the most prominent are 0.30 at 5.8 eV, 1.5 at 7.7 eV, 4.0 at 9.1 eV and 3.5 at 10.6 eV.", "The remaining notes are on the crystal's structure and ground state.", "The magnetic order is undecided, since the lowest states are too close to rank with confidence. The spins lie 7.5 Å or more apart and hardly couple, so they would be paramagnetic at all but the lowest temperatures."]}, "run_times": {"this_property": ["HSE06 single point with band energies (10 atoms, 16 k-points, bands at 2 k-points, spin-polarised): 21 s on 16 vCPUs (Intel Xeon).", "r²SCAN+rVV10 single point with independent-particle optics (10 atoms, 128 k-points, 118 bands, k·p interpolation between the k-points, spin-polarised): 83 s on 4 vCPUs (AMD EPYC).", "r²SCAN+rVV10 single point with independent-particle optics (10 atoms, 128 k-points, 1 k-point for the optics, 35 empty bands, spin-polarised): 74 s on 4 vCPUs (AMD EPYC).", "Together these used 16 vCPU-minutes."]}}